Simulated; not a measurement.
{"film": "amorphous ZrO₂", "guest": "Li", "charge": "+1", "method": "Plane-wave PAW DFT in our DFT code, at Γ, in fixed periodic cells with one added atom of the guest. Many starts were proposed by a learned potential, and r²SCAN found every structure here, with a cutoff of 330 eV, coarse grids and a held total spin. Energies are single points at those structures, with a free spin and the program's search for lower electronic states, in r²SCAN, r²SCAN+rVV10 and PBEsol at 570 eV, and in HSE06 and DD-PBE0 at 510 eV. (The cutoffs are smooth, and the program's warnings quote their upper ends, 10% higher.) Another method may prefer another site, spin or path than r²SCAN's. DD-PBE0 is PBE0 with 1/ε∞ of exact exchange, here 0.22. A full shell with a wide gap was tested for a magnetic state only in r²SCAN. There is no spin–orbit coupling, and no thermal or zero-point term. A cell's highest filled and lowest empty Kohn–Sham levels are given where they lie at the guest, shifted for its images, which can put them outside the gap.", "cells": "The film is modelled by 6 periodic cells, with no surface, which were chosen from 12 for a low energy and a wide gap. First the learned potential PET-MAD-S 1.6 quenched them from the melt at a median rate of about 70 K/ps, with springs to keep hot anions from pairing. r²SCAN, in an earlier build of our DFT code, then aged each by keeping whichever of over 100 local disturbances lowered it, and r²SCAN+rVV10 relaxed it to zero stress. This record uses 3 of them.", "check_against_measurements": "This film and charge haven't been checked. In the method's main check, which it missed, singly charged ions' barriers in SiO₂ and As₂Se₃ were about a quarter too low. Six looser comparisons were from 56% too low to 31% too high, and four disputed or doubtful measurements were missed by factors of 2 to 9.", "known_errors": "Cells' barriers scatter by a median 21% of their mean. A missed chain leaves a barrier too high, and a missed site too low. Searched twice as hard from another seed, 11 barriers under 2.8 eV moved by a mean of 7% (37% at worst). Higher ones are usually too high: 11 moved by a mean of 12% (39% at worst), mostly downwards. The RPA, at r²SCAN's structures, differed from 113 full shells' barriers by a mean of 4%, and VASP's r²SCAN from 14 barriers by 1%. In cells four times as large, 9 barriers at charge +1 moved by a mean of 1.4%, and 3 other saddles weren't found again. Real films have rarer and deeper traps, and other defects, than a few small cells do.", "film_alone": {"atoms_in_a_cell": {"O": 72, "Zr": 36}, "density_g_per_cm3": 5.51, "r²SCAN_permittivity_at_Γ_as_a_median_of_three_cells": {"static": 21.48, "optical": 4.61}, "gap_at_Γ_eV": {"r²SCAN": 4.1, "r²SCAN+rVV10": 4.09, "PBEsol": 3.59, "HSE06": 5.17, "DD-PBE0": 5.66}}, "definitions": "A cell's barrier is the highest top on the lowest chain of hops found that takes the guest from its lowest site to a site at least 10 Å away, and counts from the lowest site. The search, in r²SCAN, pulled the guest from the low sites in many directions, ran elastic bands between some of them, converged the saddles that mattered, and relaxed to both sides of each. The other methods were run only at the first site and r²SCAN's one or two highest tops, so they can miss their own highest. It's that atom's own barrier, with no field and no other defect. The charge is the whole cell's, and the barrier has no correction for its images. The film's strain energy is that of its atoms as they stand, with the guest taken away, over the untouched film. Its lasting change compares the last site with the first, each emptied and relaxed. Two of the film's atoms count as bonded up to 0.33 Å over their covalent radii's sum, unless both are Si, Ge, B or P and they share two or more N, O or C neighbours. A bond is listed as broken or made only if their distance also changes by over 0.5 Å, and a metal's contacts with metals, Si or Ge aren't listed.", "this_charge's_mean_energy_over_the_stablest_at_mid-gap_eV": {"r²SCAN": 0.0, "HSE06": 0.0}, "mean_barrier_eV": {"r²SCAN": 2.28, "r²SCAN+rVV10": 2.29, "PBEsol": 2.1, "HSE06": 2.26, "DD-PBE0": 2.26}, "methods_spread_percent_of_r²SCAN's": 8, "methods_agree_on_the_cells'_order": true, "rates": {"about": "log₁₀ of the rate a second of such a move, from each method's mean barrier, with an assumed prefactor of 10¹³ a second, no field, and the film and the charge unchanged. An error of 0.2 eV is 1.5 powers of ten at 400 °C.", "100 °C": {"r²SCAN": -17.8, "r²SCAN+rVV10": -17.9, "PBEsol": -15.4, "HSE06": -17.5, "DD-PBE0": -17.5, "r²SCAN's_slowest_and_fastest_cells": [-18.8, -16.6]}, "400 °C": {"r²SCAN": -4.1, "r²SCAN+rVV10": -4.1, "PBEsol": -2.7, "HSE06": -3.9, "DD-PBE0": -3.9, "r²SCAN's_slowest_and_fastest_cells": [-4.6, -3.4]}}, "by_cell": {"cell 1": {"search": "291 pulls and 25 bands met 60 sites and 24 converged saddles, in 7,249 force calls, of which the last 3,745 gained little or nothing.", "barrier_eV": {"r²SCAN": 2.35, "r²SCAN+rVV10": 2.38, "PBEsol": 2.16, "HSE06": 2.3, "DD-PBE0": 2.29, "RPA on r²SCAN's orbitals, at Γ only, with a screening cutoff of 400 eV": 2.39}, "r²SCAN": {"lowest_site": {"film's_bonds_changed": "none", "neighbours_Å": "O 1.97, O 1.97, O 2.11, O 2.13, O 2.42", "guest's_Bader_charge_e": 0.9, "cell's_moment_μB": 0, "film's_strain_energy_eV": 0.6, "atoms_within_3.6_Å_of_the_guest_xyz": "O -0.49 1.69 -0.87; O -1.23 -1.53 -0.16; O -1.26 0.66 1.56; O 1.56 -1.22 0.77; O 0.06 -0.28 -2.40; O 2.34 1.19 1.20; Zr -2.14 -1.24 1.77; Zr -1.90 0.52 -2.37; Zr 0.31 -3.09 0.16; Zr -1.71 2.54 0.58; Zr 3.17 -0.27 -0.11; O 2.55 1.47 -1.39; O -2.99 1.29 -0.70; Zr 1.07 3.04 -1.27; O 0.99 -2.80 -1.80; Zr 2.20 -0.29 2.74"}, "highest_top": {"distance_from_the_lowest_site_Å": 3.2, "film's_bonds_changed_since_then": {"broken": {"Zr–O": 1}}, "neighbours_Å": "O 1.67, O 1.69, O 1.74, O 2.19, Zr 2.46", "guest's_Bader_charge_e": 0.85, "cell's_moment_μB": 0, "film's_strain_energy_eV": 1.25, "atoms_within_3.6_Å_of_the_guest_xyz": "O 0.66 1.10 -1.07; O 0.23 0.29 1.65; O 0.22 -1.65 -0.49; O -2.07 -0.72 0.07; Zr -0.90 -1.67 1.56; Zr -0.96 -1.00 -2.06; Zr 1.22 2.15 0.73; O 1.14 -2.19 2.08; O -2.38 0.59 -2.28; Zr -3.21 1.00 -0.31; O -2.60 1.47 1.70; Zr 1.48 -0.37 3.11; O 2.50 1.35 2.13"}, "hops": [{"top_eV": 2.24, "neighbours_at_the_top_Å": "O 1.88, O 1.98, O 2.33, O 2.34, O 2.37, O 2.44, Zr 2.49, Zr 2.50", "next_site_eV": 0.62, "neighbours_there_Å": "O 1.90, O 1.91, O 2.18, O 2.30, O 2.40, O 2.44", "guest_moves_Å": 4.9, "film's_largest_move_Å": 0.2}, {"top_eV": 2.35, "neighbours_at_the_top_Å": "O 1.67, O 1.69, O 1.74, O 2.19, Zr 2.46", "next_site_eV": 0.61, "neighbours_there_Å": "O 1.75, O 1.90, O 1.92, O 2.17", "guest_moves_Å": 4.3, "film's_largest_move_Å": 0.2}, {"top_eV": 1.63, "neighbours_at_the_top_Å": "O 1.69, O 1.89, O 1.93, O 2.19, Zr 2.39", "next_site_eV": 0.33, "neighbours_there_Å": "O 1.83, O 1.92, O 1.94, O 2.03, O 2.46", "guest_moves_Å": 4.5, "film's_largest_move_Å": 0.2, "lesser_sites_passed": 1}, {"top_eV": 1.4, "neighbours_at_the_top_Å": "O 1.89, O 2.15, O 2.34, O 2.49, O 2.49, Zr 2.89", "next_site_eV": 0.64, "neighbours_there_Å": "O 1.85, O 1.90, O 2.01, O 2.04, O 2.27", "guest_moves_Å": 6.1, "film's_largest_move_Å": 0.2, "lesser_sites_passed": 2}, {"top_eV": 2.26, "neighbours_at_the_top_Å": "O 1.82, O 1.91, O 1.96, O 2.05, Zr 2.51, Zr 2.62", "next_site_eV": 2.11, "neighbours_there_Å": "O 1.95, O 1.98, O 1.98, O 2.02, O 2.10, Zr 2.54", "guest_moves_Å": 3.2, "film's_largest_move_Å": 0.6}], "film's_bonds_changed_at_the_end": {"broken": {"Zr–O": 1}}, "lasting_change_in_the_film_eV": 0.0}}, "cell 2": {"search": "338 pulls and 20 bands met 61 sites and 22 converged saddles, in 8,504 force calls, of which the last 3,923 gained little or nothing.", "barrier_eV": {"r²SCAN": 2.29, "r²SCAN+rVV10": 2.29, "PBEsol": 2.15, "HSE06": 2.34, "DD-PBE0": 2.33}, "r²SCAN": {"lowest_site": {"film's_bonds_changed": "none", "neighbours_Å": "O 2.05, O 2.06, O 2.14, O 2.38", "guest's_Bader_charge_e": 0.92, "cell's_moment_μB": 0, "film's_strain_energy_eV": 0.69, "atoms_within_3.6_Å_of_the_guest_xyz": "O 0.52 -0.67 1.87; O -0.88 1.78 0.55; O -1.47 -1.22 -0.97; O 2.33 -0.42 -0.26; O 1.20 1.98 -1.45; O 0.72 -0.58 -2.61; Zr 2.49 -0.34 1.80; Zr -1.37 -0.79 -2.91; Zr -0.15 3.27 -0.66; O 2.52 1.83 1.24; Zr -2.41 1.50 1.80; O -3.30 -0.22 0.97; Zr -0.04 -2.55 2.36; Zr 2.44 -1.60 -1.96; O 0.98 -3.03 -1.57; Zr -2.73 -2.30 0.27"}, "highest_top": {"distance_from_the_lowest_site_Å": 5.5, "film's_bonds_changed_since_then": {"broken": {"Zr–O": 3}, "made": {"Zr–O": 5}}, "neighbours_Å": "O 1.72, O 1.74, O 2.05, O 2.36, O 2.50", "guest's_Bader_charge_e": 0.87, "cell's_moment_μB": 0, "film's_strain_energy_eV": 1.58, "atoms_within_3.6_Å_of_the_guest_xyz": "O 1.41 -0.42 0.88; O -1.54 0.77 -0.29; O -0.15 -1.35 -1.53; O -0.57 -2.13 0.85; O 0.78 2.31 0.57; Zr -2.18 -1.24 -0.57; O 1.50 1.27 -1.66; Zr 1.37 -2.24 -0.20; Zr -0.33 2.31 -1.26; Zr 2.47 1.18 0.19; O -1.00 0.19 2.64; Zr 0.03 -1.57 2.73; O -0.67 1.19 -3.15; Zr -2.67 1.24 1.82; O 2.84 -1.56 -1.28; O -3.27 -0.65 1.16"}, "hops": [{"top_eV": 1.41, "neighbours_at_the_top_Å": "O 1.80, O 1.82, O 2.20", "next_site_eV": 0.64, "neighbours_there_Å": "O 2.07, O 2.07, O 2.09, O 2.30", "guest_moves_Å": 0.1, "film's_largest_move_Å": 1.1, "lesser_sites_passed": 2}, {"top_eV": 1.93, "neighbours_at_the_top_Å": "O 1.89, O 1.89, O 1.94, O 2.47", "next_site_eV": 0.88, "neighbours_there_Å": "O 1.72, O 1.87, O 1.87, O 1.88, Zr 2.62", "guest_moves_Å": 4.6, "film's_largest_move_Å": 0.7, "lesser_sites_passed": 1}, {"top_eV": 2.29, "neighbours_at_the_top_Å": "O 1.72, O 1.74, O 2.05, O 2.36, O 2.50", "next_site_eV": 0.77, "neighbours_there_Å": "O 1.80, O 1.82, O 1.86, O 2.01, O 2.46", "guest_moves_Å": 4.0, "film's_largest_move_Å": 0.2}, {"top_eV": 2.02, "neighbours_at_the_top_Å": "O 1.82, O 2.11, O 2.36, O 2.37, O 2.41, Zr 2.65", "next_site_eV": 1.93, "neighbours_there_Å": "O 1.84, O 2.02, O 2.17, O 2.23, Zr 3.23", "guest_moves_Å": 7.6, "film's_largest_move_Å": 0.4, "lesser_sites_passed": 1}], "film's_bonds_changed_at_the_end": {"broken": {"Zr–O": 5}, "made": {"Zr–O": 6}}, "lasting_change_in_the_film_eV": 0.39}}, "cell 3": {"search": "210 pulls and 15 bands met 57 sites and 18 converged saddles, in 6,501 force calls, of which the last 3,867 gained little or nothing.", "barrier_eV": {"r²SCAN": 2.19, "r²SCAN+rVV10": 2.2, "PBEsol": 2.0, "HSE06": 2.15, "DD-PBE0": 2.16}, "r²SCAN": {"lowest_site": {"film's_bonds_changed": "none", "neighbours_Å": "O 1.99, O 2.03, O 2.04, O 2.11, O 2.17", "guest's_Bader_charge_e": 0.9, "cell's_moment_μB": 0, "film's_strain_energy_eV": 0.72, "atoms_within_3.6_Å_of_the_guest_xyz": "O -1.34 0.97 -1.10; O -1.51 -0.80 1.09; O 1.28 0.65 -1.45; O -0.38 1.60 1.32; O 1.44 -1.63 -0.08; Zr -2.75 0.72 0.27; Zr -0.33 0.39 -2.88; Zr 1.76 -1.35 1.93; O 2.48 0.60 1.50; Zr -0.69 3.14 -0.35; O 0.40 -0.36 3.33; Zr 1.42 2.25 2.13; O 1.34 3.16 0.08; Zr 2.80 -0.63 -1.94; O -0.90 -1.59 -2.94; O 0.06 2.64 -2.42"}, "highest_top": {"distance_from_the_lowest_site_Å": 4.4, "film's_bonds_changed_since_then": "none", "neighbours_Å": "O 1.65, O 1.69, O 1.95, O 2.27, Zr 2.49", "guest's_Bader_charge_e": 0.86, "cell's_moment_μB": 0, "film's_strain_energy_eV": 1.4, "atoms_within_3.6_Å_of_the_guest_xyz": "O -0.84 0.25 -1.40; O 0.26 -0.17 1.66; O 1.39 1.23 -0.60; O 1.38 -1.80 -0.12; Zr 2.35 -0.03 0.83; Zr 1.03 0.16 -2.31; O -1.75 -1.83 0.40; Zr -1.19 1.20 2.17; Zr -2.59 -0.32 -0.86; O -0.31 2.63 1.09; Zr 0.32 -2.46 1.45; O -2.58 1.44 0.45; O 3.06 -0.39 -1.35; O 0.95 -1.84 -2.67; O 2.31 1.83 1.67; Zr 1.53 3.19 0.01; O -0.68 3.11 -1.63"}, "hops": [{"top_eV": 1.49, "neighbours_at_the_top_Å": "O 1.81, O 1.82, O 1.86, O 2.38, Zr 2.56", "next_site_eV": 0.86, "neighbours_there_Å": "O 1.86, O 1.86, O 1.95, O 2.09, O 2.21, Zr 2.73", "guest_moves_Å": 4.1, "film's_largest_move_Å": 0.3, "lesser_sites_passed": 2}, {"top_eV": 2.19, "neighbours_at_the_top_Å": "O 1.65, O 1.69, O 1.95, O 2.27, Zr 2.49", "next_site_eV": 0.65, "neighbours_there_Å": "O 1.74, O 1.83, O 1.88, O 1.90, O 2.35", "guest_moves_Å": 3.4, "film's_largest_move_Å": 0.2}, {"top_eV": 1.6, "neighbours_at_the_top_Å": "O 1.67, O 1.80, O 1.89, O 2.04, Zr 2.36, O 2.44", "next_site_eV": 0.19, "neighbours_there_Å": "O 1.93, O 1.97, O 2.21, O 2.53", "guest_moves_Å": 4.5, "film's_largest_move_Å": 0.3}, {"top_eV": 1.4, "neighbours_at_the_top_Å": "O 1.73, O 1.80, O 1.81, O 2.46, Zr 2.51", "next_site_eV": 0.91, "neighbours_there_Å": "O 1.95, O 2.01, O 2.04, O 2.31", "guest_moves_Å": 4.3, "film's_largest_move_Å": 0.4}], "film's_bonds_changed_at_the_end": "none", "lasting_change_in_the_film_eV": 0.0}}}, "run_times": ["further relaxations at one charge, in r²SCAN at the searches' cutoff, in our DFT code, 3 runs (109 atoms): 1,265 to 1,471 s each on 8 vCPUs (AMD EPYC).", "a stretch of the search for hops, in r²SCAN at the searches' cutoff, in our DFT code, 11 runs (109 atoms): 563 to 7,483 s each on 8 vCPUs (AMD EPYC, Intel Xeon).", "bands that could complete a lower chain, in r²SCAN at the searches' cutoff, in our DFT code, 3 runs (109 atoms): 27 to 32 s each on one H100.", "single points in r²SCAN, with the search for lower states, in our DFT code, 10 runs (108 to 109 atoms): 126 to 548 s each on 8 vCPUs (AMD EPYC, Intel Xeon).", "single points in r²SCAN, then r²SCAN+rVV10, then PBEsol, with the search for lower states, in our DFT code, 7 runs (109 atoms): 84 to 206 s each on 8 vCPUs (AMD EPYC).", "single points in HSE06, then DD-PBE0, with the search for lower states, in our DFT code, 7 runs (109 atoms): 13 to 34 s each on one H200.", "relaxations of the film with the guest taken out, in r²SCAN at the searches' cutoff, in our DFT code, 3 runs (108 atoms): 161 to 415 s each on 4 vCPUs (AMD EPYC).", "single point with r²SCAN, then the RPA, in our DFT code, 3 runs (109 atoms): 36 to 41 s each on one H200."]}